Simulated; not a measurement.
{"formula": "Tl4Nb2O7", "space_group": "P-3m1", "property": "electric field gradients and quadrupole couplings", "method": {"name": "r²SCAN+rVV10", "program": "dft", "known_error": "In our tests on 74 crystals, 83 quadrupole couplings of various elements lay typically 10% from the measured ones, and within 25% four times in five, though small ones can be far off."}, "notes": ["The gradients are for atoms at rest. Vzz is the tensor's principal value of largest size. A coupling is the size of eQVzz/h, for the isotope's tabulated quadrupole moment Q (Stone, IAEA, INDC(NDS)-0833, 2021). A site's number counts its element's sites in the structure's order.", "Spin–orbit coupling is left out, which can move the gradients at and beside Tl. In our tests it moved some heavy elements' by next to nothing, and Bi's in Bi₂Se₃ by over half.", "We haven't compared a gradient at Tl1 and Tl2 with measurement, so the known error doesn't cover it.", "The remaining notes are on the crystal's structure and ground state.", "The gap in r²SCAN+rVV10 is typically 20 to 30% too narrow, by our tests."], "structure": {"cell": {"a": 6.131, "c": 7.877}, "sites": [["Tl", "2d", "1/3", "2/3", 0.1034], ["Tl", "2d", "1/3", "2/3", 0.5726], ["Nb", "2c", 0, 0, 0.2443], ["O", "1a", 0, 0, 0], ["O", "6i", 0.1636, 0.8364, 0.3161]], "relaxed_in": "r²SCAN+rVV10", "starting_structure": "a calculated one, made by putting other elements into a structure from the Materials Project or the Crystallography Open Database and relaxing it with the learned potential PET-OMat"}, "values": {"sites": {"Tl1": {"Vzz_1e21_V_per_m2": -22.4, "asymmetry": 0.0}, "Tl2": {"Vzz_1e21_V_per_m2": -7.05, "asymmetry": 0.0}, "Nb": {"Vzz_1e21_V_per_m2": 5.65, "asymmetry": 0.0, "Vzz_axis": "along c (towards a neighbouring O)", "isotope": "93Nb", "quadrupole_coupling_size_MHz": 43.7, "highest_NQR_line_MHz": 7.29}, "O1": {"Vzz_1e21_V_per_m2": 2.6, "asymmetry": 0.0, "isotope": "17O", "quadrupole_coupling_size_MHz": 1.61, "highest_NQR_line_MHz": 0.483}, "O2": {"Vzz_1e21_V_per_m2": 2.63, "asymmetry": 0.38, "isotope": "17O", "quadrupole_coupling_size_MHz": 1.63, "highest_NQR_line_MHz": 0.476}}}, "ground_state": {"method": "r²SCAN+rVV10", "program": "dft", "energy_above_hull_meV_per_atom": 47, "magnetic_order": "none"}, "notes_on_the_results": {"notes": ["By Löwdin's projections, Nb's d orbitals hold 3.20 electrons, and dxy + dx²−y² − (dxz + dyz)/2 − dz² is +0.16, with z along the axis of Vzz. These counts move charge from anions to cations, so they compare only between sites with like neighbours, and to about 0.03 electron. A positive imbalance makes Vzz more positive, but uneven p orbitals, which aren't counted, often outweigh it."]}, "run_times": {"this_property": ["r²SCAN+rVV10 single point with electric field gradients (13 atoms, 144 k-points): 21 s on 4 vCPUs (Intel Xeon).", "r²SCAN+rVV10 single point (13 atoms, 144 k-points): 28 s on 4 vCPUs (Intel Xeon).", "Together these used 3.3 vCPU-minutes."]}}